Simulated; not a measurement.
{"formula": "ScCu4Sn", "space_group": "F-43m", "property": "electric field gradients and quadrupole couplings", "method": {"name": "r²SCAN", "program": "dft", "known_error": "In our tests on 74 crystals, 83 quadrupole couplings of various elements lay typically 10% from the measured ones, and within 25% four times in five, though small ones can be far off."}, "notes": ["The gradients are for atoms at rest. Vzz is the tensor's principal value of largest size. A coupling is the size of eQVzz/h, for the isotope's tabulated quadrupole moment Q (Stone, IAEA, INDC(NDS)-0833, 2021).", "Spin–orbit coupling is left out, which can move the gradients at and beside Sn. In our tests it moved some heavy elements' by next to nothing, and Bi's in Bi₂Se₃ by over half."], "structure": {"cell": {"a": 7.041}, "sites": [["Sc", "4a", 0, 0, 0], ["Cu", "16e", 0.6255, 0.6255, 0.6255], ["Sn", "4c", 0.25, 0.25, 0.25]], "relaxed_in": "r²SCAN", "starting_structure": "a calculated one from the Materials Project"}, "values": {"sites": {"Sc": {"Vzz_1e21_V_per_m2": 0.0}, "Cu": {"Vzz_1e21_V_per_m2": -5.66, "asymmetry": 0.0, "Vzz_axis": "along ⟨111⟩", "isotope": "63Cu", "quadrupole_coupling_size_MHz": 30.1, "highest_NQR_line_MHz": 15.0}, "Sn": {"Vzz_1e21_V_per_m2": 0.0}}}, "ground_state": {"method": "r²SCAN", "program": "dft", "energy_above_hull_meV_per_atom": 98, "magnetic_order": "none"}, "notes_on_the_results": {"notes": ["Among the atoms of Cu, Vzz lies along 4 different directions.", "By Löwdin's projections, Cu's d orbitals hold 9.76 electrons, and dxy + dx²−y² − (dxz + dyz)/2 − dz² is −0.01, with z along the axis of Vzz. These counts move charge from anions to cations, so they compare only between sites with like neighbours, and to about 0.03 electron. A positive imbalance makes Vzz more positive, but uneven p orbitals, which aren't counted, often outweigh it."]}, "run_times": {"this_property": ["r²SCAN single point with electric field gradients, 2 runs (6 atoms): 13 s (13×13×13 k-mesh) and 24 s (17×17×17 k-mesh) on 4 vCPUs (AMD EPYC).", "r²SCAN single point (6 atoms, 1,024 k-points): 9 s on 4 vCPUs (AMD EPYC).", "Together these used 3.1 vCPU-minutes."]}}